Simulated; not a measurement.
{"title": "Co-reactant's ligand exchange, on α-cristobalite SiO₂(101) with 4.9 single silanols per nm²: first PO(OMe)₃ binds at O–H and loses OMe as MeOH; and in this step H₂O replaces the grafted group's OMe with OH, releasing MeOH", "sort": "co-reactant's ligand exchange", "process": "Steps of this sort occur in a co-reactant's half-cycle of atomic layer deposition. These molecules and this surface are one of many combinations that were calculated for comparison, and need not be a working process.", "equation": "O–PO(OMe)₂* + H₂O → O–PO(OH)(OMe)* + MeOH", "notation": "A star marks what is bound to the surface. The atoms before a grafted atom count the surface's hydrogens that its ligands have taken, and it may be bonded to more. OMe is methoxo.", "surface": "α-cristobalite SiO₂(101) with 4.9 single silanols per nm², carrying the product of O–H* + PO(OMe)₃ → O–PO(OMe)₂* + MeOH. Its P atom is bonded to one O of the face's own", "molecules": ["PO(OMe)₃, trimethyl phosphate", "H₂O, water", "MeOH, methanol"], "series": [{"series": "on α-cristobalite SiO₂(101) with 4.9 single silanols per nm²: first POL₃ binds at O–H and loses L as HL; and in this step H₂O replaces the grafted group's L with OH, releasing HL", "what_changes": "the ligand L", "here": "OMe"}, {"series": "on α-cristobalite SiO₂(101) with 4.9 single silanols per nm²: first a precursor of P binds at O–H and loses OMe as MeOH; and in this step H₂O replaces the grafted group's OMe with OH, releasing MeOH", "what_changes": "the rest of the precursor", "here": "PO(OMe)₃"}, {"series": "on α-cristobalite SiO₂(101) with 4.9 single silanols per nm²: first PO(OMe)₃ binds at O–H and loses OMe as MeOH; and in this step H₂O replaces the grafted group's OMe with OH, releasing MeOH, with or without a helper, whose own adsorption counts in energies from the gas", "what_changes": "the helping molecule", "here": "none"}], "method": {"slab": "The slab was cut from the bulk crystal, with two sheets of tetrahedra. Its lowest layers are held at the bulk's places, and their cut bonds are capped with H. Its top was annealed with the learned potential PET-MAD-S 1.6, and r²SCAN+rVV10 then chose among several forms. The cell has r²SCAN+rVV10's own lattice constants. For this record DFT relaxed all but the 40 held atoms of the slab's 123 (Si₃₂PC₂H₂₁O₆₇), in a periodic cell of 12.86 by 12.86 Å at 99° (1.63 nm²) that is 27.5 Å high. Any DFT that went into making the slab beforehand, as for its lattice constants, was done in our DFT code, another plane-wave PAW code.", "dft": "Plane-wave PAW DFT in VASP 6.6.1, with a cutoff of 500 eV, the Γ point alone, Gaussian smearing of 0.01 eV and a dipole correction. Each gas is one molecule in a box, at the same cutoff. The PAW datasets are VASP's C_GW_new, H_GW, O_GW_new, P_h and Si, whose projectors are applied in real space on slabs. Structures were converged on r²SCAN+rVV10's own forces, to 0.03 eV/Å unless a doubt says otherwise, by our optimiser, in which a learned potential only chooses the next point. Each energy is then a single point from a fresh start, with its total moment held at a whole number. Where a closed shell on a slab had orbitals that polarise easily, or a narrow gap, a start with opposed moments was tried too, and a triplet if that won, if the gap was narrow or, in r²SCAN+rVV10, if one atom had filled and empty levels close together. A molecule with a small gap was tried at other total moments. Other methods began from r²SCAN+rVV10's moments, and on a slab kept an open shell's total. The lowest state is given, and that search can miss a lower one. The values in HSE06-D3(BJ), rev-vdW-DF2 and RPBE are such single points on r²SCAN+rVV10's structures, and not those methods' own minima or saddles. RPBE has no dispersion term, so can put a state that dispersion binds, as it does a large adsorbed molecule, far too high. Short launches in RPBE start each run, seed its spins, and print the charges of r²SCAN+rVV10's orbitals, which they then hold still. Their energies and forces, of which VASP can warn, aren't used.", "search": "Paths were searched with the potential PET-MAD (PET-MAD-S 1.6, learned from r²SCAN without spin), with D3(BJ) added. From 5 choices of reacting atoms it relaxed 219 poses with the bonds half made, tried to climb from 32 of them to saddles, and drove the bonds from 20 other starts, and found 35 paths, repeats included. The choices were of these sorts: at the grafted P, with the molecule's hydrogen going straight to the OMe; at the grafted P, with the molecule's proton passed on by an OH bonded to one Si. A second learned potential made 172 further searches for saddles and relaxed 200 poses of the adsorbed gas. 9 of the lowest paths were then tried in DFT. The record gives one that runs downhill from the gas if there is one, and otherwise the lowest, preferring those without side reactions. Each saddle has a negative curvature in DFT, and was followed down on both sides. A lower path, or another reaction altogether, may exist. Any barrier between the gas and the path's start wasn't searched for in DFT.", "clusters": "A value “on a cluster” is the slab's in HSE06-D3(BJ), plus the named method's less HSE06-D3(BJ)'s on CH11O6PSi, which is cut from each structure around the reacting atoms, with H on its 5 cut bonds. A gas is its own cluster. Those runs are PySCF's, all-electron and scalar-relativistic (X2C), with density fitting and no counterpoise correction. The functionals are in x2c-TZVPPall with added diffuse functions, and the VV10 and rVV10 terms are evaluated on densities that were converged without them. CCSD(T) is on restricted Hartree–Fock orbitals in x2c-TZVPPall, with a frozen core, and without the empty natural orbitals that MP2 and HSE06 hardly fill. MP2 adds those orbitals and the step to x2c-QZVPPall with diffuse functions, without extrapolating. Whatever the cluster leaves out, such as most of a molecule's binding by dispersion, stays the hybrid's. As a test of the cut, the change from r²SCAN+rVV10 to HSE06-D3(BJ) in the barrier differs by 0.05 eV between cluster and slab, or 2% of that value. In six other cases, ωB97M-V's values on a cluster lay a mean 0.07 eV (6%) from its values on the whole slab in our DFT code, mostly binding more, and 0.19 eV (25%) for one adsorption.", "zero_point_terms": "They are harmonic, from the vibrations of 15 atoms at and around the reacting bonds, with all the others held. Each is for r²SCAN+rVV10's own states, and needn't suit a method whose value is between others. DFT's are from central differences of 0.03 Å, which soften the turning of an X–H, so that a free H₂'s or HF's reads up to about 200i cm⁻¹. "}, "known_errors": ["This sort of step missed our check against measurements. Against 4 measured apparent activation energies, of silanes with silica's OH and of water with Al–CH₃, with zero-point terms added, r²SCAN+rVV10 was off by 0.27 eV on average (31% of their mean size), and too low in 2. On the same structures the error was 0.26 eV (30%) in HSE06-D3(BJ), 0.28 eV (33%) in rev-vdW-DF2, 0.48 eV (56%) in RPBE. Of 5 differences over 0.3 eV between those cases, r²SCAN+rVV10 had the right sign in 3, and was off by 0.45 eV (55%) on average. One reference was measured in supercritical CO₂, and one is our slope through two measured rates. No barrier of a metal precursor, or on a nitride, was checked. As a rough test of energies, one molecule's ligand exchanges in r²SCAN+rVV10 released this share of a whole cycle's measured heat, which includes the film's condensation: 72% for Al₂O₃. These checks, and any counts of repeated searches, are from calculations in our DFT code, another code. On our DFT code's structures for 81 cases, VASP's barriers and energies differed from that code's by a mean 0.016 eV in r²SCAN+rVV10 (1.4% of their mean size), by 0.009 eV or less in HSE06-D3(BJ) and RPBE (under 1%), and by 0.031 eV in rev-vdW-DF2 (3%). In the 38 quickest of 64 cases that were repeated whole, r²SCAN+rVV10's values differed by a median 0.013 eV (1%). But three of those searches ended with another path or site, and had values up to fourfold, or 1.5 eV, apart.", "In 97 random steps of this kind, searched with one potential, a second search with twice the tries found a path more than 0.1 eV lower, or one with no barrier, in 16, where barriers averaged 0.9 eV. Three slower ones hadn't ended, and neither search can find a mechanism that wasn't among its routes.", "In our DFT code, a finer k-mesh moved barriers and reaction energies by under 0.01 eV on average (under 1%), and by 0.17 eV at most.", "Energies are electronic ones, extrapolated to no smearing, with no zero-point, thermal or entropy terms and no spin–orbit coupling. They hold for this slab and coverage, and the slab's size wasn't varied for this case."], "doubts": ["Some of these results are doubtful; see the notes after them."], "reacting_bonds": {"site_and_mechanism": "at the grafted P, with the molecule's proton passed on by an OH bonded to one Si", "bonds_to_form": ["P112–O124", "H125–O97", "H108–O120"], "bonds_to_break": ["O124–H125", "O97–H108", "P112–O120"]}, "outcome": "One saddle was found on the path.", "values": [{"quantity": "barrier", "definition": "The energy of the saddle less that of the adsorbed complex. The path itself starts 0.70 eV above the latter, and no barrier between those two was calculated.", "eV": {"r²SCAN+rVV10": 2.33, "CCSD(T) on a cluster": 2.68, "HSE06-D3(BJ)": 2.48, "rev-vdW-DF2": 2.18, "RPBE": 2.46, "ωB97M-V on a cluster": 2.57}, "agreement": "The slab's 3 methods with dispersion span 0.30 eV, or 13% of r²SCAN+rVV10's value.", "zero_point_term_to_add_eV": {"r²SCAN+rVV10": -0.08}}, {"quantity": "saddle's energy from the gas", "definition": "The energy of the saddle less that of the reactants apart. It's negative where the saddle lies below the gas's level.", "eV": {"r²SCAN+rVV10": 1.6, "CCSD(T) on a cluster": 2.01, "HSE06-D3(BJ)": 1.8, "rev-vdW-DF2": 1.52, "RPBE": 2.13, "ωB97M-V on a cluster": 1.89}, "agreement": "The slab's 3 methods with dispersion agree on the sign, and span 0.28 eV, or 18% of r²SCAN+rVV10's value. RPBE, without dispersion, has the same sign as r²SCAN+rVV10.", "zero_point_term_to_add_eV": {"r²SCAN+rVV10": 0.03}}, {"quantity": "reverse barrier", "definition": "The energy of the saddle less that of the path's end.", "eV": {"r²SCAN+rVV10": 1.86, "CCSD(T) on a cluster": 2.15, "HSE06-D3(BJ)": 2.03, "rev-vdW-DF2": 1.75, "RPBE": 2.1, "ωB97M-V on a cluster": 2.07}, "agreement": "The slab's 3 methods with dispersion span 0.28 eV, or 15% of r²SCAN+rVV10's value.", "zero_point_term_to_add_eV": {"r²SCAN+rVV10": -0.07}}, {"quantity": "adsorption energy", "definition": "The energy of the adsorbed complex less that of the reactants apart. It's negative where the gas binds, before it reacts. Only places near the reacting sites were searched.", "eV": {"r²SCAN+rVV10": -0.73, "CCSD(T) on a cluster": -0.67, "HSE06-D3(BJ)": -0.68, "rev-vdW-DF2": -0.66, "RPBE": -0.33, "ωB97M-V on a cluster": -0.67}, "agreement": "The slab's 3 methods with dispersion agree on the sign, and span 0.07 eV, or 10% of r²SCAN+rVV10's value. RPBE, without dispersion, has the same sign as r²SCAN+rVV10.", "zero_point_term_to_add_eV": {"r²SCAN+rVV10": 0.12}}, {"quantity": "reaction energy", "definition": "The energy of the products apart less that of the reactants apart. It's negative where the step releases energy. The surface after was relaxed from this path's end, and may not be in its lowest form.", "eV": {"r²SCAN+rVV10": 0.54, "CCSD(T) on a cluster": 0.61, "HSE06-D3(BJ)": 0.52, "rev-vdW-DF2": 0.52, "RPBE": 0.33, "ωB97M-V on a cluster": 0.57}, "agreement": "The slab's 3 methods with dispersion agree on the sign, and span 0.02 eV, or 4% of r²SCAN+rVV10's value. RPBE, without dispersion, has the same sign as r²SCAN+rVV10.", "zero_point_term_to_add_eV": {"r²SCAN+rVV10": 0.03}}, {"quantity": "reaction energy to the lowest product found", "definition": "The same equation's energy, to the lowest product of a separate search over sites and conformers, which a learned potential proposed and DFT relaxed. No path to that product was calculated. This case's series take this value. Its route or site, before it relaxed: at the grafted P, with the molecule's hydrogen going straight to the OMe. In it P112 is bonded to O113, O124, O115 and O104; O124 is bonded to H126 and P112.", "eV": {"r²SCAN+rVV10": 0.06, "HSE06-D3(BJ)": 0.07, "rev-vdW-DF2": 0.08, "RPBE": -0.13}, "agreement": "The slab's 3 methods with dispersion agree on the sign, and span 0.02 eV. RPBE, without dispersion, has the opposite sign to r²SCAN+rVV10."}, {"quantity": "reaction energy before anything leaves", "definition": "The energy of the path's end less that of the reactants apart.", "eV": {"r²SCAN+rVV10": -0.26, "CCSD(T) on a cluster": -0.14, "HSE06-D3(BJ)": -0.23, "rev-vdW-DF2": -0.24, "RPBE": 0.02, "ωB97M-V on a cluster": -0.18}, "agreement": "The slab's 3 methods with dispersion agree on the sign, and span 0.03 eV, or 12% of r²SCAN+rVV10's value.", "zero_point_term_to_add_eV": {"r²SCAN+rVV10": 0.1}}, {"quantity": "desorption energy of what leaves", "definition": "The energy of the products apart less that of the path's end. It includes the surface's relaxation afterwards, and no barrier to it was searched for.", "eV": {"r²SCAN+rVV10": 0.8, "CCSD(T) on a cluster": 0.75, "HSE06-D3(BJ)": 0.75, "rev-vdW-DF2": 0.76, "RPBE": 0.3, "ωB97M-V on a cluster": 0.75}, "agreement": "The slab's 3 methods with dispersion agree on the sign, and span 0.05 eV, or 6% of r²SCAN+rVV10's value. RPBE, without dispersion, has the same sign as r²SCAN+rVV10.", "zero_point_term_to_add_eV": {"r²SCAN+rVV10": -0.07}}], "rate_constants": {"about": "log₁₀ of rates in s⁻¹ over one saddle at one site, by harmonic transition-state theory. Each takes its method's energies, and r²SCAN+rVV10's quantum vibrations of the atoms that the zero-point terms cover, with those under 50 cm⁻¹ raised to that. The spread is that of the methods with dispersion. It isn't the whole error, since tunnelling, other paths, anharmonic motion and the other atoms' entropy are left out. None is given where a barrier is too low for the theory, or from a molecule that the method binds by under 3kT. They haven't been checked against measurements, and aren't rates of growth or etching.", "tables": [{"of": "From the gas over the saddle. It's for a free site and an ideal gas at 1 Torr, and holds while adsorbed molecules mostly desorb again. None is given where they would mostly fill the site.", "rates": [{"celsius": 100, "log10_per_second": {"r²SCAN+rVV10": -20.4, "CCSD(T) on a cluster": -25.9, "HSE06-D3(BJ)": -23.1, "rev-vdW-DF2": -19.2, "RPBE": -27.5, "ωB97M-V on a cluster": -24.3}, "spread_in_decades": 6.7}, {"celsius": 200, "log10_per_second": {"r²SCAN+rVV10": -15.9, "CCSD(T) on a cluster": -20.3, "HSE06-D3(BJ)": -18.1, "rev-vdW-DF2": -15.0, "RPBE": -21.5, "ωB97M-V on a cluster": -19.0}, "spread_in_decades": 5.3}, {"celsius": 300, "log10_per_second": {"r²SCAN+rVV10": -13.0, "CCSD(T) on a cluster": -16.6, "HSE06-D3(BJ)": -14.8, "rev-vdW-DF2": -12.2, "RPBE": -17.6, "ωB97M-V on a cluster": -15.5}, "spread_in_decades": 4.4}, {"celsius": 400, "log10_per_second": {"r²SCAN+rVV10": -11.0, "CCSD(T) on a cluster": -14.0, "HSE06-D3(BJ)": -12.4, "rev-vdW-DF2": -10.3, "RPBE": -14.9, "ωB97M-V on a cluster": -13.1}, "spread_in_decades": 3.7}]}, {"of": "From the adsorbed complex over the saddle. The molecule can desorb instead, so this doesn't rank gases by how readily they react.", "rates": [{"celsius": 100, "log10_per_second": {"r²SCAN+rVV10": -18.5, "CCSD(T) on a cluster": -23.1, "HSE06-D3(BJ)": -20.5, "rev-vdW-DF2": -16.4, "RPBE": -20.2, "ωB97M-V on a cluster": -21.6}, "spread_in_decades": 6.7}, {"celsius": 200, "log10_per_second": {"r²SCAN+rVV10": -12.2, "CCSD(T) on a cluster": -15.9, "HSE06-D3(BJ)": -13.8, "rev-vdW-DF2": -10.5, "RPBE": -13.5, "ωB97M-V on a cluster": -14.7}, "spread_in_decades": 5.4}, {"celsius": 300, "log10_per_second": {"r²SCAN+rVV10": -8.1, "CCSD(T) on a cluster": -11.1, "HSE06-D3(BJ)": -9.4, "rev-vdW-DF2": -6.7, "RPBE": -9.2, "ωB97M-V on a cluster": -10.1}, "spread_in_decades": 4.4}, {"celsius": 400, "log10_per_second": {"r²SCAN+rVV10": -5.2, "CCSD(T) on a cluster": -7.8, "HSE06-D3(BJ)": -6.3, "rev-vdW-DF2": -4.1, "RPBE": -6.1, "ωB97M-V on a cluster": -7.0}, "spread_in_decades": 3.7}]}, {"of": "Backwards from the path's end over the saddle. The molecule can desorb instead, so this doesn't rank gases by how readily they react.", "rates": [{"celsius": 100, "log10_per_second": {"r²SCAN+rVV10": -12.9, "CCSD(T) on a cluster": -16.8, "HSE06-D3(BJ)": -15.2, "rev-vdW-DF2": -11.5, "RPBE": -16.2, "ωB97M-V on a cluster": -15.7}, "spread_in_decades": 5.3}, {"celsius": 200, "log10_per_second": {"r²SCAN+rVV10": -7.9, "CCSD(T) on a cluster": -11.0, "HSE06-D3(BJ)": -9.7, "rev-vdW-DF2": -6.7, "RPBE": -10.5, "ωB97M-V on a cluster": -10.1}, "spread_in_decades": 4.3}, {"celsius": 300, "log10_per_second": {"r²SCAN+rVV10": -4.6, "CCSD(T) on a cluster": -7.2, "HSE06-D3(BJ)": -6.1, "rev-vdW-DF2": -3.7, "RPBE": -6.8, "ωB97M-V on a cluster": -6.4}, "spread_in_decades": 3.5}, {"celsius": 400, "log10_per_second": {"r²SCAN+rVV10": -2.3, "CCSD(T) on a cluster": -4.5, "HSE06-D3(BJ)": -3.6, "rev-vdW-DF2": -1.5, "RPBE": -4.2, "ωB97M-V on a cluster": -3.9}, "spread_in_decades": 3.0}]}]}, "notes": ["Where two minima follow each other on the path, the saddle between them wasn't located. They can differ in conformation or in bonding.", "HSE06-D3(BJ)'s exact exchange is on VASP's coarser grid (PRECFOCK = Fast). "], "states": {"about": "All of these are r²SCAN+rVV10's, unless a key names another method. An atom's number is its place in the cell, and a bonded neighbour is any atom within about 1.3 times the sum of the covalent radii, which at a saddle can be a mere contact. Energies count from the surface before the step, with any arriving gas far away. An imaginary wavenumber is from DFT's curvature along a direction that the optimiser's model gave, so its size is roughly a lower limit. Stiff vibrations are the harmonic ones above 1300 cm⁻¹, of the atoms around the reacting bonds alone. A slab's gap and edges are those of the whole thin slab at its k-points, surface states and underside included, so they aren't the material's own. Where a molecule has no bound empty level, its LUMO is a state of its box. The dipole is the whole cell's, and is positive where its positive end is on top. Bader's charges are from VASP's smooth valence density, in basins that critic2 found, and in tests lay up to 0.23 e from those of our DFT code (about 6% of Si's, and 10% of H's). ", "in_order": [{"state": "the surface before the step", "is": "a minimum", "lengths_Å": {"H108–O120": 4.38, "O97–H108": 0.97, "P112–O120": 1.55}, "stiff_vibrations_per_cm": [1476, 1490, 1493, 3039, 3131, 3160, 3728], "bonded_neighbours_Å": {"O97": "H108 0.97, Si73 1.62", "H108": "O97 0.97", "P112": "O113 1.48, O120 1.55, O115 1.56, O104 1.57", "O120": "C119 1.45, P112 1.55"}, "bader_charges_e": {"O97": -1.49, "H108": 0.68, "P112": 3.71, "O120": -1.33}, "gap_eV": {"r²SCAN+rVV10": 6.49, "HSE06-D3(BJ)": 7.56}, "band_edges_from_the_vacuum_eV": {"r²SCAN+rVV10": {"highest_filled": -7.84, "lowest_empty": -1.36}, "HSE06-D3(BJ)": {"highest_filled": -8.77, "lowest_empty": -1.21}}, "dipole_e_Å": 0.07}, {"state": "the arriving gas", "is": "a molecule of H₂O", "lengths_Å": {"O124–H125": 0.96}, "stiff_vibrations_per_cm": [1629, 3778, 3882], "bonded_neighbours_Å": {"O124": "H125 0.96, H126 0.96", "H125": "O124 0.96"}, "bader_charges_e": {"O124": -1.25, "H125": 0.62}, "homo_lumo_gap_eV": {"r²SCAN+rVV10": 7.19, "HSE06-D3(BJ)": 7.95}}, {"state": "the adsorbed complex", "is": "a minimum off the path, the lowest that was found with the gas whole, which may lie at another site", "energy_eV": -0.73, "lengths_Å": {"O124–H125": 0.97, "O124–H103": 1.62, "H125–O105": 1.86}, "bonded_neighbours_Å": {"H103": "O100 1.00", "O105": "H109 0.98, Si82 1.62", "O124": "H126 0.97, H125 0.97", "H125": "O124 0.97"}, "bader_charges_e": {"H103": 0.7, "O105": -1.51, "O124": -1.36, "H125": 0.73, "sum over the atoms from the gas": 0.02}, "gap_eV": {"r²SCAN+rVV10": 6.35, "HSE06-D3(BJ)": 7.51}, "dipole_e_Å": -0.01}, {"state": "the path's start", "is": "a minimum", "energy_eV": -0.03, "lengths_Å": {"P112–O124": 4.22, "H125–O97": 1.91, "H108–O120": 1.85, "O124–H125": 0.97, "O97–H108": 0.97, "P112–O120": 1.61}}, {"state": "intermediate 1", "is": "a minimum", "energy_eV": 1.59, "lengths_Å": {"P112–O124": 1.85, "H125–O97": 1.55, "H108–O120": 1.65, "O124–H125": 1.01, "O97–H108": 1.01, "P112–O120": 1.79}}, {"state": "the saddle", "is": "a saddle", "energy_eV": 1.6, "lengths_Å": {"P112–O124": 1.78, "H125–O97": 1.41, "H108–O120": 1.42, "O124–H125": 1.05, "O97–H108": 1.07, "P112–O120": 1.9}, "angles_deg": {"H125–O124–P112": 118, "O120–P112–O124": 80, "O124–H125–O97": 161, "H108–O97–H125": 81, "O97–H108–O120": 154, "P112–O120–H108": 111}, "imaginary_wavenumber_per_cm": 230, "bonded_neighbours_Å": {"O97": "H108 1.07, Si73 1.62", "H108": "O97 1.07", "P112": "O113 1.47, O104 1.59, O115 1.66, O124 1.78, O120 1.90", "O120": "C119 1.44, P112 1.90", "O124": "H126 0.98, H125 1.05, P112 1.78", "H125": "O124 1.05"}, "bader_charges_e": {"O97": -1.49, "H108": 0.66, "P112": 3.61, "O120": -1.23, "O124": -1.41, "H125": 0.7}, "gap_eV": {"r²SCAN+rVV10": 4.95, "HSE06-D3(BJ)": 6.06}, "dipole_e_Å": -0.33}, {"state": "the path's end", "is": "a minimum", "energy_eV": -0.26, "lengths_Å": {"P112–O124": 1.59, "H125–O97": 0.98, "H108–O120": 0.97, "O124–H125": 1.69, "O97–H108": 1.92, "P112–O120": 3.94}, "bonded_neighbours_Å": {"O97": "H125 0.98, Si73 1.62", "H108": "O120 0.97", "P112": "O113 1.45, O115 1.58, O104 1.58, O124 1.59", "O120": "H108 0.97, C119 1.43", "O124": "H126 0.99, P112 1.59", "H125": "O97 0.98"}, "bader_charges_e": {"O97": -1.52, "H108": 0.66, "P112": 3.69, "O120": -1.23, "O124": -1.46, "H125": 0.71}, "gap_eV": {"r²SCAN+rVV10": 5.37, "HSE06-D3(BJ)": 6.48}, "dipole_e_Å": -0.25}, {"state": "the surface after the step", "is": "a minimum", "lengths_Å": {"P112–O124": 1.59, "H125–O97": 0.97, "O124–H125": 1.73}, "stiff_vibrations_per_cm": [1344, 3356, 3532], "bonded_neighbours_Å": {"O97": "H125 0.97, Si73 1.60", "P112": "O113 1.45, O115 1.58, O124 1.59, O104 1.59", "O124": "H126 0.99, P112 1.59", "H125": "O97 0.97"}, "bader_charges_e": {"O97": -1.52, "P112": 3.69, "O124": -1.47, "H125": 0.71}, "gap_eV": {"r²SCAN+rVV10": 5.75, "HSE06-D3(BJ)": 6.81}, "band_edges_from_the_vacuum_eV": {"r²SCAN+rVV10": {"highest_filled": -7.6, "lowest_empty": -1.85}, "HSE06-D3(BJ)": {"highest_filled": -8.51, "lowest_empty": -1.7}}, "dipole_e_Å": -0.37}, {"state": "the leaving gas", "is": "a molecule of CH₄O", "lengths_Å": {"H108–O120": 0.96}, "stiff_vibrations_per_cm": [1368, 1466, 1488, 1501, 2982, 3037, 3104, 3794], "bonded_neighbours_Å": {"H108": "O120 0.96", "O120": "H108 0.96, C119 1.42"}, "bader_charges_e": {"H108": 0.61, "O120": -1.17}, "homo_lumo_gap_eV": {"r²SCAN+rVV10": 6.38, "HSE06-D3(BJ)": 7.04}}]}, "structures": {"about": "Positions in Å of the reacting groups and the atoms that hold them, with the vacuum along +z. The slab is periodic in its plane, so two bonded atoms may be printed a cell apart. The minima and saddles are r²SCAN+rVV10's.", "the path's start": "Si73 4.93 7.32 12.32; O97 4.93 7.80 13.87; O104 4.89 11.78 14.28; H108 4.48 8.62 14.14; P112 4.77 11.06 15.65; O113 4.36 11.89 16.77; O115 6.12 10.26 15.82; C119 3.22 9.06 16.35; O120 3.75 9.88 15.27; H121 2.37 8.52 15.94; H122 3.99 8.36 16.69; H123 2.90 9.71 17.17; O124 6.93 7.44 15.78; H125 6.24 7.22 15.13; H126 6.63 8.31 16.09", "the saddle": "Si73 4.86 7.41 12.34; O97 4.79 8.00 13.85; O104 4.79 11.62 14.19; H108 4.14 8.76 14.23; P112 5.23 10.92 15.55; O113 4.69 11.36 16.84; O115 6.78 11.50 15.52; C119 3.19 9.09 16.25; O120 3.76 9.79 15.13; H121 2.31 8.55 15.88; H122 3.90 8.37 16.67; H123 2.91 9.80 17.02; O124 6.09 9.38 15.37; H125 5.70 8.67 14.70; H126 7.05 9.48 15.25", "the path's end": "Si73 4.85 7.39 12.40; O97 4.64 7.93 13.91; O104 5.05 11.64 14.28; H108 3.16 8.79 14.78; P112 6.01 11.20 15.46; O113 5.46 11.53 16.76; O115 7.44 11.77 15.12; C119 2.83 9.19 16.69; O120 2.55 9.34 15.30; H121 2.64 8.16 17.01; H122 3.86 9.47 16.92; H123 2.17 9.86 17.23; O124 6.24 9.66 15.18; H125 5.28 8.54 14.35; H126 7.16 9.36 14.99"}, "notes_on_the_results": {"doubts": ["The path's start lies 0.70 eV above the adsorbed complex. No path up to it was converged, so a higher saddle may lie there. Or a much easier way may start from that complex.", "Intermediate 1 lies 1.61 eV above the path's start. No path up to it was converged, so a higher saddle may lie there."]}, "run_times": ["search for the lowest product with the learned potential PET-MAD and D3(BJ), 2 runs (126 to 129 atoms): 404 to 945 s each on 16 vCPUs (AMD EPYC, Intel Xeon).", "first guesses at the step's saddles with the learned potential PET-MAD and D3(BJ), 2 runs (126 to 129 atoms): 539 to 948 s each on 16 vCPUs (AMD EPYC).", "relaxations with a learned potential, and not DFT, 3 runs (120 to 126 atoms): 30 to 54 s each on one shared H100.", "checks of the proposed structures with the learned potential PET-MAD and D3(BJ), 3 runs (126 to 129 atoms): 67 to 243 s each on 8 vCPUs (AMD EPYC, Intel Xeon).", "search for the step's paths with the learned potential PET-MAD and D3(BJ) (126 atoms): 4,716 s on 16 vCPUs (Intel Xeon).", "searches for saddles and their ends with a learned potential, and not DFT, 3 runs (126 atoms): 26 to 250 s each on one shared H100.", "single points of a molecule or a capped cluster in HSE06-D3(BJ), ωB97M-V, r²SCAN+rVV10, in a triple-zeta basis, in PySCF, 7 runs (3 to 20 atoms): 15 to 169 s each on 8 vCPUs (AMD EPYC).", "CCSD(T) of a molecule or a capped cluster in a triple-zeta basis, with MP2 in a quadruple-zeta one, in PySCF, 5 runs (14 to 20 atoms): 144 to 1,093 s each on 16 vCPUs (AMD EPYC, Intel Xeon).", "CCSD(T) of a molecule or a capped cluster in a triple-zeta basis, with MP2 in a quadruple-zeta one, in PySCF, 2 runs (3 to 6 atoms): 9 to 13 s each on 8 vCPUs (AMD EPYC)."]}